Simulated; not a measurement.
{"formula": "SrRh2H7", "space_group": "Cmmm", "property": "Bader charges", "method": {"name": "r²SCAN, with Bader's analysis of the density", "program": "our DFT code", "known_error": "In our tests on over 100 crystals, our DFT code's and VASP's mean charges of an element differed by 0.01 e in the median, and by about 0.3 e at most, in perchlorates, where our DFT code's match a calculation with all the electrons."}, "notes": ["A Bader charge is not an oxidation state: in a salt it's usually smaller, and in an alloy it also counts how the atoms share the space.", "Our own script averages the atoms' charges, and gives any maximum of the density on a bond between two like atoms of a non-metal or metalloid to those atoms.", "Electrons between the atoms, as in an electride, count as an atom's unless the density has a maximum there."], "structure": {"cell": {"a": 5.328, "b": 9.214, "c": 3.593}, "sites": [["Sr", "2a", 0, 0, 0], ["Rh", "4j", 0, 0.3142, 0.5], ["H", "2c", 0.5, 0, 0.5], ["H", "4i", 0, 0.3185, 0], ["H", "8q", 0.1843, 0.154, 0.5]], "relaxed_in": "r²SCAN", "starting_structure": "a calculated one from the Open Quantum Materials Database"}, "values": {"mean_charges_e": {"Sr": 1.55, "Rh": 0.14, "H": -0.26}, "mean_basin_volumes_Å3": {"Sr": 17.6, "Rh": 17.0, "H": 5.2}}, "ground_state": {"method": "r²SCAN", "program": "our DFT code", "energy_above_hull_meV_per_atom": 14, "magnetic_order": "none"}, "run_times": {"this_property": ["Our DFT code, r²SCAN single point with Bader charges (10 atoms, 960 k-points): 23 s on 4 vCPUs (Intel Xeon)."]}}